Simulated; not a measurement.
{"formula": "Pr5Si2O8(SeO3)3F", "space_group": "P-1", "property": "effective masses", "method": {"name": "r²SCAN without spin–orbit coupling or phonons, as the bare bands' conductivity masses, averaged over each edge's carriers at 300 K", "program": "Our DFT code and BoltzTraP2 26.3.1"}, "notes": ["A carrier's mass is the harmonic mean over directions.", "The distance to the next band is the least at one k-point, among the states within 0.1 eV of the edge.", "Real 4f levels, which are left out, can lie within the gap, and then take the place of a band edge.", "Values are capped at 50 mₑ. A heavier mass is only rough, and the interpolation's noise can make it far too light.", "Coordinates of k are in the reciprocal axes of the conventional cell.", "The remaining notes are on the crystal's structure and ground state.", "Pr is calculated as trivalent, with its 4f electrons held in the core, so their moment and levels are left out. Its PAW file is pslibrary's, regenerated with an added f projector that was set by agreement with VASP.", "Pr's filled 4f level can really lie above the anions' bands, and narrow the gap greatly.", "The gap in r²SCAN is usually too narrow, unless a real 4f level lies inside it."], "caution": "Some of these results are doubtful; see the notes after them.", "values": {"electron_mass_mₑ": 5.3, "electron_masses_by_direction_mₑ": {"at 2° from a": 2.3, "at 19° from the normal to the ac plane": 8.1, "at 12° from [1−1−1]": "over 50"}, "electron_density_of_states_mass_mₑ": 6.6, "effective_density_of_conduction_states_at_300_K_per_cm3": 4.2e+20, "conduction_bottom_at": "near k = (0.47, 0.32, 0.04)", "distance_to_the_next_conduction_band_eV": 0.03, "hole_mass_mₑ": 6.2, "hole_masses_by_direction_mₑ": {"at 10° from [01−1]": 2.8, "at 8° from a": 9.6, "at 19° from [1−1−1]": "over 50"}, "hole_density_of_states_mass_mₑ": 6.4, "effective_density_of_valence_states_at_300_K_per_cm3": 4.1e+20, "valence_top_at": "zone-boundary point k = (0, 0.5, 0)", "distance_to_the_next_valence_band_eV": 0.01}, "structure": {"cell": {"a": 7.059, "b": 9.865, "c": 12.927, "alpha": 70.55, "beta": 76.87, "gamma": 69.47}, "sites": [["Pr", "2i", 0.0951, 0.1365, 0.3961], ["Pr", "2i", 0.298, 0.9738, 0.7365], ["Pr", "2i", 0.2983, 0.4185, 0.6228], ["Pr", "2i", 0.3107, 0.9197, 0.1441], ["Pr", "2i", 0.3524, 0.4701, 0.2605], ["Si", "2i", 0.1183, 0.7229, 0.3832], ["Si", "2i", 0.4779, 0.7941, 0.5287], ["Se", "2i", 0.0836, 0.6273, 0.8386], ["Se", "2i", 0.0869, 0.226, 0.8924], ["Se", "2i", 0.464, 0.2932, 0.0264], ["O", "2i", 0.0214, 0.9053, 0.3448], ["O", "2i", 0.0227, 0.0852, 0.8733], ["O", "2i", 0.0296, 0.6277, 0.3326], ["O", "2i", 0.0896, 0.6615, 0.5178], ["O", "2i", 0.0944, 0.8019, 0.7617], ["O", "2i", 0.0961, 0.3772, 0.2289], ["O", "2i", 0.143, 0.1614, 0.0221], ["O", "2i", 0.2456, 0.905, 0.526], ["O", "2i", 0.293, 0.5151, 0.78], ["O", "2i", 0.3224, 0.1947, 0.8112], ["O", "2i", 0.3542, 0.6904, 0.3185], ["O", "2i", 0.3626, 0.6732, 0.0881], ["O", "2i", 0.3778, 0.1703, 0.587], ["O", "2i", 0.4284, 0.1968, 0.3692], ["O", "2i", 0.4388, 0.692, 0.8711], ["O", "2i", 0.4537, 0.8987, 0.9499], ["O", "2i", 0.4916, 0.3879, 0.4418], ["F", "2i", 0.3468, 0.0482, 0.2565]], "relaxed_in": "r²SCAN", "starting_structure": "a calculated one from the Materials Project"}, "ground_state": {"method": "r²SCAN", "program": "our DFT code", "energy_above_hull_meV_per_atom": 0, "magnetic_order_without_4f_moments": "none"}, "notes_on_the_results": {"notes": ["Electrons, whose edge lies at a point near k = (0.47, 0.32, 0.04): 2.32 mₑ at 2° from a, 8.08 at 19° from the normal to the ac plane and 62 at 12° from [1−1−1], with a harmonic mean of 5.25. Their density-of-states mass, with all bands and valleys, is 6.56 mₑ. At the edge's own wavevector, the next band lies 0.17 eV higher. Among the states within 0.1 eV of the edge, that vertical distance falls to about 0.03 eV.", "Holes, whose edge lies at the zone-boundary point k = (0, 0.5, 0): 2.75 mₑ at 10° from [01−1], 9.59 at 8° from a and 81 at 19° from [1−1−1], with a harmonic mean of 6.25. Their density-of-states mass, with all bands and valleys, is 6.44 mₑ. At the edge's own wavevector, the next band lies 0.19 eV lower. Among the states within 0.1 eV of the edge, that vertical distance falls to about 0.01 eV.", "HSE06 puts the conduction bottom at zone-boundary point k = (0.5, 0.5, 0.5), so the electrons' masses may differ from these."], "on_the_method": {"known_error": "We have no test on bands as narrow as its electrons' and holes', whose masses depend strongly on the functional, and whose real carriers often hop as small polarons."}}, "run_times": {"this_property": ["Our DFT code, r²SCAN single point with band energies, 6 runs (56 atoms, 18 k-points): from 16 s (bands at 1 k-point) to 3.5 min (bands at 320 k-points) on 16 vCPUs (AMD EPYC), summing to 12 min.", "BoltzTraP2, band interpolation and Boltzmann transport (56 atoms, 13 bands, 572 irreducible k-points): 6 s on 4 vCPUs (AMD EPYC).", "Together these used 3.3 vCPU-hours."]}}